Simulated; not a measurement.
{"formula": "Ta4CN3", "space_group": "Pm-3m", "property": "dilute substitutional solute", "of": {"solute": "Cu"}, "method": {"name": "r²SCAN supercell, relaxed in a fixed cell and corrected for its strain", "program": "dft", "known_error": "In pure non-magnetic metals, plain r²SCAN missed 22 measured heats of solution by 0.13 eV on average and up to 0.5, 32 changes of volume by 0.6 Å³ and up to 3.8, with transition metals' the worst, and 18 bindings with a vacancy by 0.07 eV and up to 0.2, and all three heats at saturation were 0.3 to 0.7 eV too high; no compound was checked."}, "notes": ["One atom of Cu took the place of one of Ta or N or C in a supercell of 72 atoms that repeats every 9.9 Å, and the atoms were relaxed in the fixed cell. Each of four unlike sites was calculated.", "No site between the atoms was calculated. Each relaxation kept its starting symmetry, so a lower form with less would have been missed. Zero-point motion and the entropy of vibrations are left out.", "An element's sites are numbered in the order in which the structure lists them.", "The values leave out spin–orbit coupling."], "values": {"heat_of_solution_from_its_element_eV": null, "heat_of_solution_at_saturation_eV": null, "change_of_volume_Å3_per_solute_atom": null, "strongest_binding_with_a_neighbouring_vacancy_that_is_not_rare_at_that_chemical_potential_eV": null}, "structure": {"cell": {"a": 4.412}, "sites": [["Ta", "1a", 0, 0, 0], ["Ta", "3c", 0, 0.5, 0.5], ["C", "1b", 0.5, 0.5, 0.5], ["N", "3d", 0.5, 0, 0]], "relaxed_in": "r²SCAN", "starting_structure": "an ordered model of a disordered alloy, made by putting other elements into a structure from the Materials Project or the Crystallography Open Database and relaxing it with the learned potential PET-OMat"}, "ground_state": {"method": "r²SCAN", "program": "dft", "energy_above_hull_meV_per_atom": 284, "magnetic_order": "none"}, "notes_on_the_results": {"notes": ["With the Cu on Ta1, a check fails. The crystal itself has a lower form, into which the defect lets it relax. With the atom put back, the supercell of 72 atoms relaxes to 20 meV per atom under the crystal, or 1.45 eV in all. There Ta has moved furthest, by 0.33 Å, and to within 0.1 Å the space group is R-3. With a lone vacancy of Ta2, a check fails. The crystal itself has a lower form, into which the defect lets it relax. With the atom put back, the supercell of 72 atoms relaxes to 17 meV per atom under the crystal, or 1.23 eV in all. There Ta has moved furthest, by 0.24 Å, and to within 0.1 Å the space group is P-1. So the numbers below are only as calculated, and none counts as a value.", "Its heat of solution on Ta1 is −0.37 eV, counted from fcc Cu (space group Fm-3m), so dissolving it gives off heat. That is for the growth of the host that favours the solute most, with a chemical potential, counted from the element at 0 K, of −1.38 eV for Ta, in equilibrium with elemental C and solid TaN from the Materials Project. It would be 0.94 eV on Ta2, 3.11 eV on N and 3.14 eV on C, in the growth that favours each. So those differences aren't site preferences. In a growth in which the host is poorest in Ta, the Cu prefers the site of Ta1 to that of N by 3.84 eV. In a growth in which the host is poorest in N, the Cu prefers the site of Ta1 to that of N by 3.13 eV. In a growth in which the host is poorest in C, the Cu prefers the site of Ta1 to that of N by 3.13 eV. None of the compounds of Cu that were calculated would form first in that growth, so the heat at saturation is the same. With little or no cost even then, it may dissolve far beyond the dilute limit, or form a compound that isn't listed. The host lies 284 meV per atom above its competing phases, which set the chemical potentials. Its own atoms' are on average that much higher, and one element's may be several times that, which would shift the heats.", "Relaxing moves the nearest atoms: 6 N by 0.02 Å outwards on average. By the cell's stress and the host's bulk modulus, each atom of Cu would shrink the crystal by 1.8 Å³, or 17% of a mean atom's volume. The Cu has next to no moment.", "Its binding energy with a vacancy of N at 2.21 Å is −1.42 eV, so they repel. There the Cu, which is on Ta1, moves 0.66 Å towards the empty site, which is 30% of the way. That is counted from the solute and the vacancy in cells of their own, with every cell corrected for its strain. A lone vacancy takes −1.65 eV on Ta2 and −1.08 eV on N, in the growth for which the heat of solution is given. A kind that takes over 0.3 eV more than the cheapest is rare, and its binding doesn't count, so there is no value.", "With a vacancy of Ta2 at 3.12 Å, the Cu moves over half way into the empty site, and the cell lies 0.74 eV above the two apart. That can part into other defects than those two, so it isn't counted as a binding, though it may be bound.", "With the Cu on Ta2, a check fails. The crystal itself has a lower form, into which the defect lets it relax. With the atom put back, the supercell of 72 atoms relaxes to 23 meV per atom under the crystal, or 1.66 eV in all. There Ta has moved furthest, by 0.25 Å, and to within 0.1 Å the space group is P-1. With the Cu on N, a check fails. The crystal itself has a lower form, into which the defect lets it relax. With the atom put back, the supercell of 72 atoms relaxes to 23 meV per atom under the crystal, or 1.64 eV in all. There Ta has moved furthest, by 0.25 Å, and to within 0.1 Å the space group is P-1. The electrons or holes that it frees crowd the bands of so small a supercell, which can make its energy far too high. With the Cu on C, a check fails. The crystal itself has a lower form, into which the defect lets it relax. With the atom put back, the supercell of 72 atoms relaxes to 25 meV per atom under the crystal, or 1.80 eV in all. There Ta has moved furthest, by 0.23 Å, and to within 0.1 Å the space group is R-3. The electrons or holes that it frees crowd the bands of so small a supercell, which can make its energy far too high. With a vacancy of N at 2.21 Å, a check fails. The crystal itself has a lower form, into which the defect lets it relax. With the atom put back, the supercell of 72 atoms relaxes to 42 meV per atom under the crystal, or 3.04 eV in all. There Ta has moved furthest, by 0.28 Å, and to within 0.1 Å the space group is R3m. The electrons or holes that it frees crowd the bands of so small a supercell, which can make its energy far too high. That bears on no value, but does on any figure above for that site or pair."]}, "run_times": {"this_property": ["Choice of a supercell: 3 s on 16 vCPUs (AMD EPYC).", "r²SCAN single point, 3 runs (8 atoms, 1,458 k-points): 8 to 11 s each on 4 vCPUs (AMD EPYC), summing to 29 s.", "r²SCAN single point, 26 runs: from 30 s (72 atoms, 3×3×3 k-mesh, spin-polarised) to 4.9 min (72 atoms, 162 k-points) on 16 vCPUs, summing to 54 min.", "r²SCAN relaxation in a fixed cell, 16 runs (3×3×3 k-mesh): from 24 s (72 atoms, 6 steps) to 6.8 min (71 atoms, 19 steps) on 16 vCPUs, summing to 31 min.", "Together these used 23 vCPU-hours.", "Its runs, timed or not, include those on the perfect crystal, but not any shared ones behind its elements' energies and its competing phases."]}}